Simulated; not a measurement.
{"series": "on α-cristobalite SiO₂(101) with 4.9 single silanols per nm²: BCl₃ loses one Cl after another, the first as it arrives from the gas", "what_changes": "the number of ligands already lost", "about": "These values are gathered from the members' own records, and the series may have further members that aren't given here. A pair of members is compared in the methods that have both. The methods disagree on it if two put it in opposite orders, each by more than any stated margin, and it's otherwise too close to tell if one is within that margin. Signs are counted likewise. A percentage is null where the mean size is within the margin. Agreement between methods doesn't show that they're right.", "quantities": [{"quantity": "the barrier from the lowest earlier minimum on the surface to the saddle, in eV", "methods_and_checks": ["Plane-wave PAW DFT on slabs in the DFT code, with no zero-point terms. A learned potential proposed the structures, r²SCAN+rVV10 converged them, and any other method is a single point on those. This sort of step missed our check against measurements. Against 4 measured apparent activation energies, of silanes with silica's OH and of water with Al–CH₃, with zero-point terms added, r²SCAN+rVV10 was off by 0.27 eV on average (31% of their mean size), and too low in 2. On the same structures the error was 0.26 eV (30%) in HSE06-D3(BJ), 0.28 eV (33%) in rev-vdW-DF2, 0.48 eV (56%) in RPBE. Of 5 differences over 0.3 eV between those cases, r²SCAN+rVV10 had the right sign in 3, and was off by 0.45 eV (55%) on average. One reference was measured in supercritical CO₂, and one is our slope through two measured rates. No barrier of a metal precursor, or on a nitride, was checked. As a rough test of energies, one molecule's ligand exchanges in r²SCAN+rVV10 released this share of a whole cycle's measured heat, which includes the film's condensation: 72% for Al₂O₃. RPBE has no dispersion term, so can put a state that dispersion binds, as it does a large adsorbed molecule, far too high. The methods' agreement is therefore also counted without it. A value “on a cluster” is a hybrid's on the slab, corrected to the named method on a cluster that is cut from it, and so isn't independent of that hybrid's."], "members": [{"member": "0", "note": "Its own record lists a doubt.", "r²SCAN+rVV10": 0.35, "CCSD(T) on a cluster": 0.41, "HSE06-D3(BJ)": 0.39, "rev-vdW-DF2": 0.35, "RPBE": 0.55, "ωB97M-V": 0.38}, {"member": "1", "r²SCAN+rVV10": 0.79, "CCSD(T) on a cluster": 0.92, "HSE06-D3(BJ)": 0.85, "rev-vdW-DF2": 0.74, "RPBE": 1.11, "ωB97M-V": 0.88}], "agreement": {"margin": 0.03, "all methods but CCSD(T) on a cluster and RPBE": {"on_each_member's_sign": {"agree": 2, "disagree": 0}, "on_each_pair's_order": {"agree": 1, "disagree": 0}}, "all methods": {"on_each_member's_sign": {"agree": 2, "disagree": 0}, "on_each_pair's_order": {"agree": 1, "disagree": 0}}, "HSE06-D3(BJ) against r²SCAN+rVV10": {"on_each_member's_sign": {"agree": 2, "disagree": 0}, "on_each_pair's_order": {"agree": 1, "disagree": 0}, "mean_difference": 0.05, "mean_absolute_difference_as_percent_of_the_mean_size": 8.8, "mean_absolute_difference_in_changes_between_members_as_percent_of_their_mean_size": 4.5}, "rev-vdW-DF2 against r²SCAN+rVV10": {"on_each_member's_sign": {"agree": 2, "disagree": 0}, "on_each_pair's_order": {"agree": 1, "disagree": 0}, "mean_difference": -0.025, "mean_absolute_difference_as_percent_of_the_mean_size": 4.4, "mean_absolute_difference_in_changes_between_members_as_percent_of_their_mean_size": 11.4}, "ωB97M-V against r²SCAN+rVV10": {"on_each_member's_sign": {"agree": 2, "disagree": 0}, "on_each_pair's_order": {"agree": 1, "disagree": 0}, "mean_difference": 0.06, "mean_absolute_difference_as_percent_of_the_mean_size": 10.5, "mean_absolute_difference_in_changes_between_members_as_percent_of_their_mean_size": 13.6}, "CCSD(T) on a cluster against r²SCAN+rVV10": {"on_each_member's_sign": {"agree": 2, "disagree": 0}, "on_each_pair's_order": {"agree": 1, "disagree": 0}, "mean_difference": 0.095, "mean_absolute_difference_as_percent_of_the_mean_size": 16.7, "mean_absolute_difference_in_changes_between_members_as_percent_of_their_mean_size": 15.9}, "RPBE against r²SCAN+rVV10": {"on_each_member's_sign": {"agree": 2, "disagree": 0}, "on_each_pair's_order": {"agree": 1, "disagree": 0}, "mean_difference": 0.26, "mean_absolute_difference_as_percent_of_the_mean_size": 45.6, "mean_absolute_difference_in_changes_between_members_as_percent_of_their_mean_size": 27.3}}}, {"quantity": "the largest rise on the whole way from the reactants to the products, any desorption included, in eV", "methods_and_checks": ["Plane-wave PAW DFT on slabs in the DFT code, with no zero-point terms. A learned potential proposed the structures, r²SCAN+rVV10 converged them, and any other method is a single point on those. This sort of step missed our check against measurements. Against 4 measured apparent activation energies, of silanes with silica's OH and of water with Al–CH₃, with zero-point terms added, r²SCAN+rVV10 was off by 0.27 eV on average (31% of their mean size), and too low in 2. On the same structures the error was 0.26 eV (30%) in HSE06-D3(BJ), 0.28 eV (33%) in rev-vdW-DF2, 0.48 eV (56%) in RPBE. Of 5 differences over 0.3 eV between those cases, r²SCAN+rVV10 had the right sign in 3, and was off by 0.45 eV (55%) on average. One reference was measured in supercritical CO₂, and one is our slope through two measured rates. No barrier of a metal precursor, or on a nitride, was checked. As a rough test of energies, one molecule's ligand exchanges in r²SCAN+rVV10 released this share of a whole cycle's measured heat, which includes the film's condensation: 72% for Al₂O₃. RPBE has no dispersion term, so can put a state that dispersion binds, as it does a large adsorbed molecule, far too high. The methods' agreement is therefore also counted without it. A value “on a cluster” is a hybrid's on the slab, corrected to the named method on a cluster that is cut from it, and so isn't independent of that hybrid's."], "members": [{"member": "0", "note": "Its own record lists a doubt.", "r²SCAN+rVV10": 0.45, "CCSD(T) on a cluster": 0.41, "HSE06-D3(BJ)": 0.44, "rev-vdW-DF2": 0.4, "RPBE": 0.71, "ωB97M-V": 0.38}, {"member": "1", "r²SCAN+rVV10": 0.79, "CCSD(T) on a cluster": 0.92, "HSE06-D3(BJ)": 0.85, "rev-vdW-DF2": 0.74, "RPBE": 1.11, "ωB97M-V": 0.88}], "agreement": {"margin": 0.03, "all methods but CCSD(T) on a cluster and RPBE": {"on_each_member's_sign": {"agree": 2, "disagree": 0}, "on_each_pair's_order": {"agree": 1, "disagree": 0}}, "all methods": {"on_each_member's_sign": {"agree": 2, "disagree": 0}, "on_each_pair's_order": {"agree": 1, "disagree": 0}}, "HSE06-D3(BJ) against r²SCAN+rVV10": {"on_each_member's_sign": {"agree": 2, "disagree": 0}, "on_each_pair's_order": {"agree": 1, "disagree": 0}, "mean_difference": 0.025, "mean_absolute_difference_as_percent_of_the_mean_size": 5.6, "mean_absolute_difference_in_changes_between_members_as_percent_of_their_mean_size": 20.6}, "rev-vdW-DF2 against r²SCAN+rVV10": {"on_each_member's_sign": {"agree": 2, "disagree": 0}, "on_each_pair's_order": {"agree": 1, "disagree": 0}, "mean_difference": -0.05, "mean_absolute_difference_as_percent_of_the_mean_size": 8.1, "mean_absolute_difference_in_changes_between_members_as_percent_of_their_mean_size": 0.0}, "ωB97M-V against r²SCAN+rVV10": {"on_each_member's_sign": {"agree": 2, "disagree": 0}, "on_each_pair's_order": {"agree": 1, "disagree": 0}, "mean_difference": 0.01, "mean_absolute_difference_as_percent_of_the_mean_size": 12.9, "mean_absolute_difference_in_changes_between_members_as_percent_of_their_mean_size": 47.1}, "CCSD(T) on a cluster against r²SCAN+rVV10": {"on_each_member's_sign": {"agree": 2, "disagree": 0}, "on_each_pair's_order": {"agree": 1, "disagree": 0}, "mean_difference": 0.045, "mean_absolute_difference_as_percent_of_the_mean_size": 13.7, "mean_absolute_difference_in_changes_between_members_as_percent_of_their_mean_size": 50.0}, "RPBE against r²SCAN+rVV10": {"on_each_member's_sign": {"agree": 2, "disagree": 0}, "on_each_pair's_order": {"agree": 1, "disagree": 0}, "mean_difference": 0.29, "mean_absolute_difference_as_percent_of_the_mean_size": 46.8, "mean_absolute_difference_in_changes_between_members_as_percent_of_their_mean_size": 17.6}}}, {"quantity": "the reaction energy, in eV", "methods_and_checks": ["Plane-wave PAW DFT on slabs in the DFT code, with no zero-point terms. A learned potential proposed the structures, r²SCAN+rVV10 converged them, and any other method is a single point on those. This sort of step missed our check against measurements. Against 4 measured apparent activation energies, of silanes with silica's OH and of water with Al–CH₃, with zero-point terms added, r²SCAN+rVV10 was off by 0.27 eV on average (31% of their mean size), and too low in 2. On the same structures the error was 0.26 eV (30%) in HSE06-D3(BJ), 0.28 eV (33%) in rev-vdW-DF2, 0.48 eV (56%) in RPBE. Of 5 differences over 0.3 eV between those cases, r²SCAN+rVV10 had the right sign in 3, and was off by 0.45 eV (55%) on average. One reference was measured in supercritical CO₂, and one is our slope through two measured rates. No barrier of a metal precursor, or on a nitride, was checked. As a rough test of energies, one molecule's ligand exchanges in r²SCAN+rVV10 released this share of a whole cycle's measured heat, which includes the film's condensation: 72% for Al₂O₃. RPBE has no dispersion term, so can put a state that dispersion binds, as it does a large adsorbed molecule, far too high. The methods' agreement is therefore also counted without it. A value “on a cluster” is a hybrid's on the slab, corrected to the named method on a cluster that is cut from it, and so isn't independent of that hybrid's."], "members": [{"member": "0", "note": "Its own record lists a doubt. In RPBE another of its products lies lower.", "r²SCAN+rVV10": -0.67, "HSE06-D3(BJ)": -0.71, "rev-vdW-DF2": -0.62, "RPBE": -0.24, "ωB97M-V": -0.73}, {"member": "1", "r²SCAN+rVV10": 0.52, "CCSD(T) on a cluster": 0.44, "HSE06-D3(BJ)": 0.53, "rev-vdW-DF2": 0.44, "RPBE": 0.19, "ωB97M-V": 0.46}], "agreement": {"margin": 0.03, "all methods but RPBE and CCSD(T) on a cluster": {"on_each_member's_sign": {"agree": 2, "disagree": 0}, "on_each_pair's_order": {"agree": 1, "disagree": 0}}, "all methods": {"on_each_member's_sign": {"agree": 2, "disagree": 0}, "on_each_pair's_order": {"agree": 1, "disagree": 0}}, "HSE06-D3(BJ) against r²SCAN+rVV10": {"on_each_member's_sign": {"agree": 2, "disagree": 0}, "on_each_pair's_order": {"agree": 1, "disagree": 0}, "mean_difference": -0.015, "mean_absolute_difference_as_percent_of_the_mean_size": 4.2, "mean_absolute_difference_in_changes_between_members_as_percent_of_their_mean_size": 4.2}, "rev-vdW-DF2 against r²SCAN+rVV10": {"on_each_member's_sign": {"agree": 2, "disagree": 0}, "on_each_pair's_order": {"agree": 1, "disagree": 0}, "mean_difference": -0.015, "mean_absolute_difference_as_percent_of_the_mean_size": 10.9, "mean_absolute_difference_in_changes_between_members_as_percent_of_their_mean_size": 10.9}, "ωB97M-V against r²SCAN+rVV10": {"on_each_member's_sign": {"agree": 2, "disagree": 0}, "on_each_pair's_order": {"agree": 1, "disagree": 0}, "mean_difference": -0.06, "mean_absolute_difference_as_percent_of_the_mean_size": 10.1, "mean_absolute_difference_in_changes_between_members_as_percent_of_their_mean_size": 0.0}, "RPBE against r²SCAN+rVV10": {"on_each_member's_sign": {"agree": 2, "disagree": 0}, "on_each_pair's_order": {"agree": 1, "disagree": 0}, "mean_difference": 0.05, "mean_absolute_difference_as_percent_of_the_mean_size": 63.9, "mean_absolute_difference_in_changes_between_members_as_percent_of_their_mean_size": 63.9}}}]}